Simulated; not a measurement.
{"formula": "BaAuAs2", "space_group": "Cmcm", "property": "optical response and colour of a metal", "method": {"name": "r²SCAN+rVV10", "program": "dft", "known_error": "In our tests on 21 metals, its reflectance near 633 nm missed the measured one by 4 percentage points in the median, but by 19 to 28 in copper, TiN and AuAl₂, and in an earlier test by 38 in VN."}, "notes": ["The spectrum is that of independent particles, without local fields or spin–orbit coupling. The free electrons' damping isn't calculated, but taken as 0.1 eV. The transitions between bands are smeared by 0.1 eV, and their lifetimes, which would smooth peaks and dips, are left out.", "A reflectance is a flat surface's at normal incidence, and the colour is that of its mirror reflection in daylight. They and ε are means over polarisations. The film is free-standing and has that mean ε, and the sunlight is AM1.5G. The sphere is far smaller than the wavelength, and a value for a range is a mean over photon energy. The dip is the lowest clear local minimum from 390 to 750 nm, and its place is only rough.", "r²SCAN+rVV10 puts the filled d bands of Au too high, so any transitions from them begin too low, in a true metal by some tenths of an eV.", "The lowest plasmon is taken as the first energy at which ε₁ rises through zero with an ε₂ under 2, or under 5 if that zero is sharp. The strongest peak of energy loss can lie far higher. Over 8 eV ε₁ often grazes zero, so the plasmon can be many eV wide, and another zero could have counted. Its energy hasn't been tested against measurement."], "structure": {"cell": {"a": 4.79, "b": 17.317, "c": 4.766}, "sites": [["Ba", "4c", 0, 0.1052, 0.25], ["Au", "4c", 0, 0.3165, 0.25], ["As", "4c", 0, 0.4691, 0.25], ["As", "4c", 0, 0.75, 0.25]], "relaxed_in": "r²SCAN+rVV10", "starting_structure": "a calculated one from the Alexandria database"}, "values": {"unscreened_plasma_energy_of_free_electrons_eV": 4.74, "least_unscreened_plasma_energy_over_polarisations_eV": 1.75, "polarisation_of_plasmon_and_onset": "along c", "lowest_plasmon_eV": 11.68, "interband_onset_eV": null, "reflectance_percent": {"450 nm": 36, "550 nm": 36, "633 nm": 40, "650 nm": 42}, "permittivity_at_633_nm": {"ε1": 2.8, "ε2": 7.2}, "dip_in_reflectance": {"wavelength_nm": 430, "reflectance_percent": 35}, "interband_ε2": {"0.5 eV": 34, "0.75 eV": 17, "1 eV": 12, "1.25 eV": 9.1, "1.5 eV": 7.8, "2 eV": 7.2, "3 eV": 9.3, "5 eV": 7.8}, "colour_CIELAB": {"L*": 67, "a*": 1, "b*": 1, "C*": 2}, "sunlight_absorbed_by_an_opaque_piece_percent": 48, "daylight_through_a_10_nm_film_percent": 46, "width_of_hyperbolic_range_eV": 1.08, "absorption_of_a_small_sphere_in_water_um2_per_um3": {"400 to 700 nm": 19, "700 to 1350 nm": 8.2}, "mean_interband_ε2_from_800_to_2500_nm": 14}, "ground_state": {"method": "r²SCAN+rVV10", "program": "dft", "energy_above_hull_meV_per_atom": 48, "magnetic_order": "none"}, "notes_on_the_results": {"notes": ["The free electrons' plasma energy is 4.74 eV (4.9 along a, 1.7 along b and 6.4 along c). The plasmon is given for light polarised along c, where the crystal conducts best. That polarisation's ε₁ first rises through zero at 2.78 eV, but with an ε₂ of 8.3 that is too damped to count as a plasmon. The lowest zero that is sharp, or has little loss, is the plasmon at 11.68 eV.", "Up to 8 eV, the mean ε₂ of the transitions between bands has a local peak of 10 at 3.5 eV. For light polarised along c, the ε₂ of the transitions between bands is already over 1 at 0.3 eV, the lowest energy that is looked at, so no onset is given. A clear window, in which it stays under 1 just above the plasmon, is looked for only where the plasmon lies under 5 eV.", "At 633 nm, by axis, ε is 0.72 + 4.9i along a, 12 + 9.8i along b and −4.4 + 6.8i along c. Depending on the polarisation, it reflects 28% along a, 38% along b and 54% along c, a contrast of 26 points.", "Between 0.5 and 5 eV, a small sphere of it in water absorbs with its most prominent peak at 1.94 eV, where its cross-section for each volume is 20 μm² per μm³ and ε is −4.8 + 6.8i for the polarisation that absorbs most. By 5 eV that cross-section has risen further, to 62. The sphere's plasmon needs ε₁ near −3.5 and a small ε₂.", "From 0.78 eV to 1.86 eV the crystal is hyperbolic: ε₁ is negative for one polarisation and positive for another, and in both larger in size than ε₂. The loss matters least at 1.16 eV, where ε is −17 + 11i along a, 12 + 8.0i along b and −32 + 15i along c. Its lower end is set by the positive ε₁, and just beyond it ε is 7.6 + 7.7i along b. Its upper end is set by the negative ε₁, and just beyond it ε is −6.5 + 6.6i along c.", "The remaining notes are on the crystal's structure and ground state.", "The crystal's relaxation began in space group P2_1/m with 8 atoms in the primitive cell, and ended within 0.03 Å of the higher symmetry of space group Cmcm."]}, "run_times": {"this_property": ["r²SCAN+rVV10 single point with independent-particle optics (8 atoms, 324 k-points, 127 bands, k·p interpolation between the k-points): 49 s on 16 vCPUs (AMD EPYC)."]}}